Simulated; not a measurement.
{"formula": "Nd4N2Te3", "space_group": "Pnma", "property": "electric field gradients and quadrupole couplings", "method": {"name": "r²SCAN+rVV10", "program": "our DFT code", "known_error": "In our tests on 74 crystals, 83 quadrupole couplings of various elements lay typically 10% from the measured ones, and within 25% four times in five, though small ones can be far off."}, "notes": ["The gradients are for atoms at rest. Vzz is the tensor's principal value of largest size. A coupling is the size of eQVzz/h, for the isotope's tabulated quadrupole moment Q (Stone, IAEA, INDC(NDS)-0833, 2021). A site's number counts its element's sites in the structure's order.", "Spin–orbit coupling is left out, which can move the gradients at and beside Te. In our tests it moved some heavy elements' by next to nothing, and Bi's in Bi₂Se₃ by over half.", "Any hyperfine field from the 4f moments of Nd is left out.", "The remaining notes are on the crystal's structure and ground state.", "Nd is calculated as trivalent, with its 4f electrons held in the core, so their moment and levels are left out. Its PAW file is pslibrary's, regenerated with an added f projector that was set by agreement with VASP.", "Without spin–orbit coupling, a narrow gap in r²SCAN+rVV10 of a compound of Sb, Te, Hg or Tl can be too wide as well as too narrow.", "The ground state's values with spin–orbit coupling are our DFT code's without it, plus the changes that VASP finds in r²SCAN, since our DFT code can't add it with our PAW files that hold 4f electrons in the core."], "caution": "The crystal's structure or ground state is in some doubt; see the notes after the results.", "structure": {"cell": {"a": 7.368, "b": 11.729, "c": 11.341}, "sites": [["Nd", "4c", 0.0916, 0.25, 0.1592], ["Nd", "4c", 0.2281, 0.25, 0.5308], ["Nd", "8d", 0.1462, 0.0496, 0.89], ["N", "8d", 0.0532, 0.622, 0.9674], ["Te", "4c", 0.4158, 0.25, 0.775], ["Te", "8d", 0.0657, 0.5792, 0.6357]], "relaxed_in": "r²SCAN+rVV10", "starting_structure": "a calculated one from the Materials Project"}, "values": {"sites": {"Nd1": {"Vzz_1e21_V_per_m2": null}, "Nd2": {"Vzz_1e21_V_per_m2": null}, "Nd3": {"Vzz_1e21_V_per_m2": null}, "N": {"Vzz_1e21_V_per_m2": -1.37, "asymmetry": 0.16, "Vzz_axis": "at 27° to its shortest bond (to Nd)", "isotope": "14N", "quadrupole_coupling_size_MHz": 0.678, "highest_NQR_line_MHz": 0.536}, "Te1": {"Vzz_1e21_V_per_m2": -12.3, "asymmetry": 0.05}, "Te2": {"Vzz_1e21_V_per_m2": -5.57, "asymmetry": 0.7}}}, "ground_state": {"method": "r²SCAN+rVV10", "program": "our DFT code", "energy_above_hull_meV_per_atom": 0, "magnetic_order_without_4f_moments": "none"}, "notes_on_the_results": {"notes": ["In 10²¹ V/m², Vzz comes out as +15.2 (asymmetry 0.46) at Nd1, −18.7 (asymmetry 0.46) at Nd2 and +19.7 (asymmetry 0.57) at Nd3. That isn't given as a value, since the 4f electrons are frozen as a round shell, which leaves out their own gradient.", "By Löwdin's projections, N's p orbital along the axis of Vzz holds 1.39 electrons, and the two across it 1.38 each on average. These counts move charge from anions to cations, so they compare only between sites with like neighbours, and to about 0.03 electron. In our tests an imbalance of under 0.2 electron followed the gradient poorly.", "The remaining notes are on the crystal's structure and ground state.", "Learned potentials relaxed some other structures of this formula and put them higher, and DFT didn't calculate them, so one may still be lower."]}, "run_times": {"this_property": ["Our DFT code, r²SCAN+rVV10 single point with electric field gradients (36 atoms, 54 k-points): 44 s on 16 vCPUs (AMD EPYC).", "Our DFT code, r²SCAN+rVV10 single point (36 atoms, 54 k-points): 52 s on 16 vCPUs (AMD EPYC).", "Together these used 26 vCPU-minutes."]}}